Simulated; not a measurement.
{"formula": "ZnGa2SeS3", "space_group": "P1", "property": "Seebeck coefficient against doping and temperature", "of": {"carriers": "electrons"}, "method": {"name": "Boltzmann equation at a constant relaxation time, on r²SCAN's bands with spin–orbit coupling", "program": "The DFT code and BoltzTraP2 26.3.1", "known_error": "In our only tests with gaps over 1 eV in r²SCAN, on three oxides and TiCoSb, whose gaps reach 2.2 eV, it fell short of all 14 measured coefficients, typically by a third."}, "notes": ["BoltzTraP2 interpolated the bands from 685 k-points that symmetry leaves distinct, and misses further points near the edges by about 1 meV.", "Each mass is that of one parabolic band with as many electrons and the same conductivity or Seebeck coefficient.", "The values without an axis are for grains of all orientations side by side. In so low a symmetry the axes are the conductivity's principal ones, which are found anew at each doping and temperature.", "While one sign of carrier conducts, the coefficient depends on how the relaxation time changes with energy, and not on its length. The second set of values has scattering in proportion to the density of states, which in doped crystals missed measurements by more, nearly always falling short, and sometimes had the wrong sign.", "Doping only moves the Fermi level in the static crystal's bands, which is crude at 10²¹ per cm³. Phonon drag and polarons are left out, and whether the crystal can be so doped or so heated isn't calculated.", "The remaining notes are on the crystal's structure and ground state.", "The gap in r²SCAN is typically 20 to 30% too narrow, by our tests."], "caution": "Some of these results are doubtful; see the notes after them.", "structure": {"cell": {"a": 5.367, "b": 5.395, "c": 6.439, "alpha": 113.85, "beta": 113.92, "gamma": 90.7}, "sites": [["Zn", "1a", 0, 0, 0], ["Ga", "1a", 0.5099, 0.4934, 0.0032], ["Ga", "1a", 0.7643, 0.2554, 0.5097], ["Se", "1a", 0.3805, 0.8648, 0.2775], ["S", "1a", 0.1361, 0.1239, 0.7465], ["S", "1a", 0.6237, 0.6164, 0.7463], ["S", "1a", 0.8846, 0.3821, 0.2589]], "relaxed_in": "r²SCAN", "starting_structure": "a calculated one from the Open Quantum Materials Database"}, "values": {"net_doping_per_cm3": [1e+18, 1e+19, 1e+20, 1e+21], "seebeck_coefficient_microvolt_per_K": {"300 K": [-306, -130, -36, null], "600 K": [-398, -209, -79, null], "900 K": [-462, -270, -126, null]}, "seebeck_coefficient_with_scattering_by_density_of_states_microvolt_per_K": {"300 K": [-255, -90, -10, null], "600 K": [-341, -156, -21, null], "900 K": [-393, -200, -41, null]}, "seebeck_coefficient_by_axis_microvolt_per_K": {"best conducting": {"300 K": [-306, -131, -37, null], "600 K": [-399, -210, -81, null], "900 K": [-464, -272, -129, null]}, "second": {"300 K": [-306, -130, -36, null], "600 K": [-398, -209, -77, null], "900 K": [-461, -269, -125, null]}, "third": {"300 K": [-306, -130, -36, null], "600 K": [-398, -209, -78, null], "900 K": [-460, -268, -123, null]}}, "conductivity_over_relaxation_time_1e18_per_ohm_m_s": {"300 K": [0.12, 1.1, 8.9, null], "600 K": [0.11, 1.1, 8.6, null], "900 K": [0.099, 0.97, 8.1, null]}, "conductivity_over_relaxation_time_by_axis_1e18_per_ohm_m_s": {"best conducting": {"300 K": [0.13, 1.2, 9.7, null], "600 K": [0.12, 1.1, 9.4, null], "900 K": [0.11, 1.1, 9.0, null]}, "second": {"300 K": [0.12, 1.2, 9.3, null], "600 K": [0.11, 1.1, 9.0, null], "900 K": [0.1, 1.0, 8.4, null]}, "third": {"300 K": [0.1, 0.97, 7.6, null], "600 K": [0.094, 0.91, 7.4, null], "900 K": [0.085, 0.83, 6.9, null]}}, "fermi_level_above_the_conduction_band_bottom_eV": {"300 K": [-0.02, 0.06, 0.29, null], "600 K": [-0.11, 0.03, 0.28, null], "900 K": [-0.22, -0.03, 0.25, null]}, "conductivity_mass_in_electron_masses": {"300 K": [0.24, 0.25, 0.32, null], "600 K": [0.26, 0.27, 0.33, null], "900 K": [0.28, 0.29, 0.35, null]}, "seebeck_mass_in_electron_masses": {"300 K": [0.23, 0.23, 0.26, null], "600 K": [0.24, 0.24, 0.29, null], "900 K": [0.26, 0.27, 0.34, null]}, "highest_power_factor_over_relaxation_time_1e10_W_per_m_K2_s": {"300 K": 3.1, "600 K": 11, "900 K": 24}, "doping_at_that_power_factor_per_cm3": {"300 K": 3e+20, "600 K": 4e+20, "900 K": 4e+20}, "seebeck_coefficient_at_that_power_factor_microvolt_per_K": {"300 K": -36, "600 K": -67, "900 K": -95}, "with_a_coefficient_of_at_least_100_microvolt_per_K": {"highest_power_factor_over_relaxation_time_1e10_W_per_m_K2_s": {"300 K": 1.9, "600 K": 5.3, "900 K": 21}, "doping_at_that_power_factor_per_cm3": {"300 K": 9e+18, "600 K": 3e+19, "900 K": 3e+20}, "seebeck_coefficient_at_that_power_factor_microvolt_per_K": {"300 K": -135, "600 K": -128, "900 K": -100}}, "gap_of_these_bands_eV": 2.57}, "ground_state": {"method": "r²SCAN", "program": "dft", "energy_above_hull_meV_per_atom": 4, "magnetic_order": "none"}, "notes_on_the_results": {"notes": ["The bands have a gap of 2.57 eV, against a gap of 2.60 eV without spin–orbit coupling.", "Within 0.3 eV of their bottom, the conduction bands have minima at Γ (one valley).", "A null Seebeck coefficient at one doping is where the Fermi level would lie over 0.5 eV beyond the gap, which wasn't calculated.", "The highest power factor is sought among the dopings of 10¹⁷ to 10²¹ per cm³ that give the coefficient the carriers' own sign, and leave the Fermi level within 0.5 eV of the gap. At 300, 600 and 900 K it is still rising at one of those limits. At 300, 600 and 900 K its coefficient is under 100 μV/K in size, so the carriers' own conduction of heat would leave a poor thermoelectric."]}, "run_times": {"this_property": ["r²SCAN+SOC single point with band energies, 3 runs (7 atoms, 72 k-points): from 34 s (bands at 148 k-points) to 39 s (bands at 267 k-points) on 16 vCPUs, summing to 1.9 min.", "BoltzTraP2, band interpolation and Boltzmann transport (7 atoms, 16 bands, 685 irreducible k-points): 17 s on 4 vCPUs (AMD EPYC).", "BoltzTraP2, band interpolation and search for valleys (7 atoms, 16 bands, 685 irreducible k-points): 11 s on 4 vCPUs (AMD EPYC).", "Together these used 31 vCPU-minutes."]}}